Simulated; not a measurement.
{"formula": "LaScO2S", "space_group": "P4mm", "property": "refractive index and optical absorption", "method": {"name": "r²SCAN by independent particles, moved to HSE06's gap, without excitons, local fields, phonons or spin–orbit coupling", "program": "dft", "known_error": "In our tests on 54 crystals with direct gaps over 1.2 eV, it missed the refractive index measured below the gap by 3% on average, while Abbe numbers were about a quarter too high, and absorption near the edge was often only half the measured."}, "notes": ["r²SCAN misplaces the f levels of La, so the transitions from or to them are unreliable.", "The remaining notes are on the crystal's structure and ground state.", "The gap in r²SCAN is typically 20 to 30% too narrow, by our tests."], "caution": "Some of these results are doubtful; see the notes after them.", "structure": {"cell": {"a": 3.963, "c": 5.85}, "sites": [["La", "1a", 0, 0, 0], ["Sc", "1b", 0.5, 0.5, 0.35], ["O", "2c", 0.5, 0, 0.2405], ["S", "1b", 0.5, 0.5, 0.7776]], "relaxed_in": "r²SCAN", "starting_structure": "a calculated one from the Alexandria database"}, "values": {"refractive_index_at_long_wavelengths": 2.12, "electronic_permittivity": 4.48, "refractive_index_at_589_nm": 2.18, "refractive_index_at_589_nm_by_polarisation": {"across c": 2.17, "along c": 2.18}, "birefringence_at_long_wavelengths": 0.004, "birefringence_at_589_nm": 0.01, "abbe_number": 26, "onset_of_direct_absorption_at_1_per_μm_eV": 4.77, "onset_above_band_gap_eV": 0.41, "onset_of_direct_absorption_at_10_per_μm_eV": 5.22, "direct_absorption_at_589_nm_per_μm": 0, "efficiency_of_an_ideal_solar_cell_0.5_μm_thick_by_direct_absorption_percent": 0.0}, "ground_state": {"method": "r²SCAN", "program": "dft", "energy_above_hull_meV_per_atom": 29, "magnetic_order": "none"}, "notes_on_the_results": {"notes": ["Every transition is moved up by 0.89 eV, which makes the least direct gap 4.77 eV, as in HSE06. The band gap in HSE06 is 4.36 eV, and without phonons nothing is absorbed between the two.", "The transition across r²SCAN's least direct gap, at Γ, is allowed: its Kane energy 2|p|²/m is 2.16 eV, as a mean over polarisations (3.2 across c and 0.00 along c). That is summed over the 2 transitions within about 0.03 eV of the lowest.", "Some polarisation reaches 1 per μm at 4.77 eV, and at 5.12 eV all of them do, a spread of 0.35 eV. By axis, it is first reached at 4.77 eV across c and 5.12 eV along c.", "Up to 12 eV, the mean ε₂, smoothed, has peaks of 8.6 at 6.2 eV, 7.0 at 7.8 eV and 5.8 at 9.8 eV.", "Spin–orbit coupling, which is left out, narrows the band gap by 0.06 eV, and may move the onsets by as much.", "The onsets share the error of HSE06's gap. In our tests on crystals other than halides to which it gave 4 to 6 eV, HSE06 missed 14 measured band gaps by 0.4 eV on average, nearly always too narrow, and 28 edges of absorption by as much, either way."]}, "run_times": {"this_property": ["HSE06 single point with band energies (5 atoms, 64 k-points, bands at 1 k-point): 8 s on 16 vCPUs (AMD EPYC).", "r²SCAN single point with independent-particle optics, 2 runs (5 atoms, 245 k-points): 9 s (1 k-point for the optics, 28 empty bands) and 80 s (36 empty bands) on 4 vCPUs (AMD EPYC).", "Together these used 8.1 vCPU-minutes."]}}